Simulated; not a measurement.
{"formula": "Ca6Bi2AsP", "space_group": "P2_1/c", "property": "point defect", "of": {"defect": "O on P's site"}, "method": {"name": "r²SCAN+rVV10 supercell at one k-point, searched from several starting structures in PBEsol, corrected for its size, and set against HSE06's band edges", "program": "VASP 6.6.1, with our DFT code for the band edges and the permittivity, and pydefect 0.10.1 for the correction"}, "notes": ["Charges from +1 to −1 were calculated, in a supercell of 60 atoms whose images lie 10.9 Å apart. There, at one mean-value k-point, away from Γ, VASP relaxed eleven defect structures with PBEsol, and then, with r²SCAN+rVV10, the best at each charge that the defect held. A relaxation stops, often at its first step in the second functional, once it is predicted to gain under 4 meV more in the first or 8 meV in the second, and that gain is counted. One that runs out of steps may have up to 50 meV left. The size correction (after Kumagai and Oba) uses a static permittivity of 17 to 25 by axis.", "O₂ is taken as no richer than at 1000 K and 1 bar, and all else is at 0 K.", "Only the nearest neighbours are listed, so longer bonds may be left out.", "The remaining notes are on the crystal's structure and ground state.", "Without spin–orbit coupling, the gap in r²SCAN+rVV10 of a compound of Pb, Bi or Po can be far wider than the real one, as it is in PbTe and Bi₂Te₃.", "With spin–orbit coupling a gap in r²SCAN+rVV10 is usually too narrow, so it needn't be nearer the real one than the gap without."], "caution": "Some of these results are doubtful; see the notes after them.", "values": {"host_band_gap_eV": 1.37, "stable_charges": [1, 0], "transition_levels": [{"charges": "+1/0", "above_valence_band_eV": 1.36, "below_conduction_band_eV": 0.01, "kind": "shallow donor"}], "formation_energy_with_fermi_level_at_valence_band_top_eV": {"+1": 0.69, "0": 2.05, "-1": 3.91}, "formation_energy_with_fermi_level_in_mid_gap_eV": 1.38, "growth_for_these_energies": {"favours_the_defect": "most", "chemical_potentials_from_elements_at_0_K_eV": {"O": -5.84, "P": -1.76}, "in_equilibrium_with": ["the phases into which the crystal would decompose, in its place", "solid Ca₃As₂ from our own calculations", "solid Ca₃BiP from OQMD", "solid Ca₃BiAs from Alexandria", "solid Ca₅Bi₂As (structure by analogy)", "solid Ca₄Bi₂O from the Materials Project"]}}, "structure": {"cell": {"a": 7.514, "b": 7.875, "c": 13.065, "beta": 125.12}, "sites": [["Ca", "4e", 0.1447, 0.0444, 0.2525], ["Ca", "4e", 0.2504, 0.6944, 0.054], ["Ca", "4e", 0.3635, 0.1993, 0.0547], ["Bi", "4e", 0.2678, 0.0653, 0.7499], ["As", "2a", 0, 0, 0], ["P", "2d", 0.5, 0, 0.5]], "relaxed_in": "r²SCAN+rVV10", "starting_structure": "a calculated one from the Alexandria database"}, "ground_state": {"method": "r²SCAN+rVV10", "program": "our DFT code", "energy_above_hull_meV_per_atom": 6, "magnetic_order": "none"}, "notes_on_the_results": {"notes": ["Aligned by the mean electrostatic potential, HSE06's valence-band top lies 0.14 eV below r²SCAN+rVV10's, and its conduction-band bottom 0.05 eV below r²SCAN+rVV10's, whose gap is 1.28 eV with the supercell's settings. These values leave out spin–orbit coupling, which narrows the ground state's gap by 0.28 eV. Unless it is said below, a deep level stays put while those edges move, so its depth changes by that edge's shift.", "The level (+1/0) is shallow: no deeper state of its electron was found by a search that began in PBEsol, and a hydrogen-like model with a calculated band mass of 0.26 free-electron masses binds it by under 0.01 eV. No negative state was found to be stable in the gap (though the crossing (+1/−1) lies only 0.24 eV inside the conduction band).", "At a charge of +1, it has 6 Ca at 2.48 to 2.66 Å, where P had 6 Ca at 2.79 to 2.83 Å.", "At a charge of −1 it or the atoms near it can rearrange, but the best such structure that was found misses being stable by 0.49 eV where it comes nearest: it has 4 Ca at 2.23 to 2.49 Å, where P had 6 Ca at 2.79 to 2.83 Å (of which 2 Ca are now 3.33 to 3.65 Å away), and lies 0.8 Å off the site.", "These energies put the crystal 6 meV per atom above its competing phases of other formulas, which is within the functional's error, so it is taken as level with them, which narrows the chemical potentials' range or fixes them.", "At a charge of −1 the extra electrons spread widely from each of the search's usual starting structures that settled in PBEsol, whose conduction band lies too low. So four distorted starting structures were relaxed again at a k-point where that band lies 0.09 eV higher. The lowest structure that kept those electrons localised gave no such state back at the usual k-point, with its atoms held. A DX centre isn't ruled out."], "on_the_method": {"known_error": "Twenty donors' levels were 0.15 eV from measured ones on average, but the seven deeper than 0.1 eV were 0.4 off and the worst 1.4; formation energies were 0.5 eV off for Schottky and Frenkel pairs, nearly all in halides, and a like calculation of neutral oxygen vacancies was 0.8 eV off."}}, "run_times": {"this_property": ["Our DFT code, r²SCAN single point (20 atoms, 18 k-points): 19 s on 4 vCPUs (AMD EPYC).", "Our DFT code, r²SCAN single point (20 atoms, 72 k-points): 20 s on 16 vCPUs (AMD EPYC).", "Our DFT code, r²SCAN single point with band energies (20 atoms, 18 k-points, bands at 53 k-points): 23 s on 16 vCPUs (AMD EPYC).", "Our DFT code, r²SCAN single point with band energies (20 atoms, 18 k-points, bands at 5 k-points): 26 s on 4 vCPUs (AMD EPYC).", "Our DFT code, HSE06 single point (20 atoms, 24 k-points): 3.4 min on 32 vCPUs (Intel Xeon).", "Our DFT code, r²SCAN single point with band energies (20 atoms, 36 k-points, bands at 4 k-points): 7 s on 16 vCPUs (AMD EPYC).", "Our DFT code, r²SCAN DFPT Γ-point phonons, permittivity and Born charges with their ground state (20 atoms, 36 k-points, further k-points of its own for the field's response): 4.8 min on 16 vCPUs (Intel Xeon).", "pydefect, finite-size charge corrections, 11 runs: 1 to 2 s each on 4 vCPUs, summing to 19 s.", "Its runs, timed or not, include those on the perfect crystal, and any on an element, but not those behind its hull of competing phases."]}}